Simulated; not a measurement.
{"material": "amorphous SiO₂/largely crystalline HfO₂ with an oxide layer of 75% Te and 25% Dy", "family": "dipole layers between amorphous silica and largely crystalline hafnia", "design": {"dopant": "Te", "codopant": "Dy", "share": 25}, "added_cations_1e14_per_cm2": {"Dy": 1.81, "Te": 5.44}, "method": "Learned potentials made this structure. NEP89 quenched the two films, and PET-MAD relaxed them, and then, with every mass set to 25 u, melted the middle of the stack at 5000 K, held it at 3200 K for 4.5 ps, cooled it to 1400 K in 9 ps and then to 100 K, and relaxed it. r²SCAN in our DFT code at 500 eV (PAW, Γ point, dipole correction) then relaxed it for up to 12 steps, towards 0.12 eV/Å. Atoms tagged 0 stayed where the potentials put them, and those tagged 2 moved as one body. The undoped stacks' and crystalline oxides' values were calculated beforehand in our DFT code, with the same PAW files. A threshold shift is the vacuum step of a blank, which is the same stack with a layer of HfO₂, less this stack's. The learned potential is poor for open 4f shells, so it melted Y in place of Dy, and only the DFT relaxation tells the two apart. There Dy is trivalent, with its 4f electrons held in the core, so their levels are left out of the gap.", "check_against_measurements": "This method missed its check: for six elements, differences between mean shifts were 0.32 V off, where 0.25 was allowed and predicting no change gives 0.44. That supports a large change's direction, and not its size. The other quantities are unchecked. Measured with Dy alone, in other stacks: about −0.25 V from a 1 nm cap, of which an unknown share reached the interface (Van Elshocht et al., Journal of Vacuum Science and Technology B 27, 209, 2009). No measured shift was compared for Te.", "limits": "There is no silicon channel, gate metal or fixed charge, and the layer was put at the interface by hand. The potentials have no explicit long-range electrostatics. PET-MAD's energies favour large dipoles more than r²SCAN's do, so it probably exaggerates differences between layers. The slab's free faces can set its gap. The melt's height is fixed by an assumed volume for each oxide, which the added thickness mostly repeats.", "note": "This is one small glass. Its step scatters from glass to glass by 0.6 to 1.2 V, depending on the layer, so only the mean of many is a prediction. A state's shares are as our DFT code divides it among the atoms, and another division would give other shares.", "caution": "Some of these results are doubtful; see the notes after them.", "zero_of_the_shifts": "The blank only adds HfO₂ to HfO₂, which should shift nothing, yet its vacuum step lies 0.26 ± 0.05 V from that of the stack with no layer, for an unknown cause. So the zero of these shifts is unsure by about that much, and those from the blank were mostly more negative than the measured ones.", "threshold_shift_of_all_cells_V": {"mean": -0.775, "standard_error": 0.076, "cells": 127, "mean_from_the_stack_with_no_layer": -0.503}, "r2SCAN": {"vacuum_step_hafnia_less_silica_eV": -0.666, "slab_gap_eV": 3.424, "highest_filled_state_shares": {"O": 0.79, "Si": 0.01, "Hf": 0.01, "Te": 0.19, "Dy": 0.0}, "lowest_empty_state_shares": {"O": 0.48, "Si": 0.01, "Hf": 0.02, "Te": 0.48, "Dy": 0.01}, "threshold_shift_V": -0.961, "largest_force_left_eV_per_angstrom": 0.116, "dopants": {"Dy": {"effective_coordination_number": 6.54, "oxygen_bond_angstrom": 2.279, "share_of_its_oxygens_on_Si": 0.08, "share_of_its_oxygens_on_Hf": 0.75}, "Te": {"effective_coordination_number": 3.22, "oxygen_bond_angstrom": 1.911, "share_of_its_oxygens_on_Si": 0.11, "share_of_its_oxygens_on_Hf": 0.67}}, "Si_O_Si_bridges": 46, "oxygens_on_one_Si": 4, "O_O_bonds": 0}, "structure_from_the_learned_potentials": {"cell_angstrom": [10.5, 10.5, 30.0], "elements": "O O O Si O Si Si Si O O O O O O Si O Si Si O O O O O O Si O Si O O Si Si Si O Si O O O Si Si O O O O O O O O Si O O O Si O Si O O O O O O Si O Si O Si O Si O Si O Si O O O O O O O Hf O O O O O O Hf Hf Hf O Hf O Hf O O Hf O O O O O O O O O O Hf O O Hf O O O O Hf O Hf Hf O O O O Hf O Hf O O Hf O O O Hf Hf O O Hf Hf Hf Hf O Hf Hf O O Hf O O O O O Te O O O O Te O Te Te O O Te O O Dy Dy O Te", "tags": "10100011111111100111100011000101010111110011101110101110000000100111000011211211212212221111122212121121122211221111222221211221111121222221222111111111111111111111111", "positions_angstrom": [[5.924, 7.806, 11.561], [4.009, 0.845, 5.818], [9.78, 0.624, 11.303], [4.506, 9.771, 5.933], [3.148, 3.468, 6.285], [2.521, 4.906, 6.882], [3.343, 5.017, 9.855], [8.23, 3.084, 8.945], [5.32, 10.323, 12.394], [9.694, 5.402, 11.181], [8.966, 2.244, 13.172], [10.315, 8.86, 12.404], [1.832, 4.989, 10.439], [1.385, 8.307, 15.292], [5.144, 1.439, 12.189], [4.399, 2.02, 8.178], [7.486, 9.611, 6.124], [5.224, 2.668, 9.38], [0.962, 1.387, 13.274], [3.6, 1.667, 12.659], [7.717, 9.646, 12.067], [7.993, 0.663, 5.983], [10.472, 0.589, 6.367], [8.596, 8.468, 5.71], [6.233, 9.38, 11.458], [7.016, 5.698, 10.494], [9.773, 7.464, 6.266], [3.448, 8.718, 5.222], [9.188, 4.302, 8.395], [2.422, 0.635, 13.213], [3.411, 1.947, 6.88], [8.166, 4.796, 11.239], [0.634, 7.739, 5.376], [10.254, 1.839, 12.273], [2.069, 1.305, 7.539], [2.229, 9.98, 12.033], [9.684, 1.737, 16.719], [9.199, 9.624, 11.478], [0.636, 4.63, 11.498], [6.619, 3.15, 8.656], [2.666, 6.396, 6.174], [0.243, 10.16, 8.763], [9.1, 8.766, 10.097], [4.245, 3.712, 10.127], [0.353, 3.036, 11.365], [9.349, 5.873, 6.193], [5.996, 9.767, 9.896], [1.338, 8.659, 11.79], [1.14, 8.208, 10.22], [8.902, 1.745, 8.261], [5.523, 1.705, 10.639], [9.834, 4.478, 6.907], [4.242, 6.155, 10.568], [7.591, 3.066, 13.546], [8.252, 3.309, 10.546], [1.863, 9.152, 7.062], [10.144, 7.732, 7.843], [6.03, 9.548, 5.351], [9.42, 3.087, 6.101], [0.948, 4.583, 7.056], [9.185, 1.55, 6.661], [3.348, 5.159, 8.239], [5.742, 6.725, 10.362], [7.209, 9.273, 7.687], [2.166, 7.961, 5.947], [8.336, 0.598, 20.547], [10.429, 8.63, 9.174], [7.698, 4.507, 12.764], [1.078, 0.036, 7.423], [4.611, 9.432, 7.53], [5.838, 8.989, 8.485], [5.655, 7.423, 8.874], [0.682, 2.76, 19.136], [8.934, 9.552, 18.033], [1.721, 4.288, 24.726], [3.237, 9.603, 18.7], [0.614, 4.27, 21.153], [4.16, 0.779, 24.776], [2.775, 9.396, 16.473], [5.859, 4.125, 21.014], [1.756, 2.542, 22.769], [3.178, 0.655, 20.769], [1.72, 0.788, 24.722], [6.972, 7.783, 24.727], [1.611, 3.633, 16.485], [5.597, 4.282, 23.253], [0.349, 4.285, 23.25], [8.265, 6.032, 24.35], [9.476, 4.368, 17.213], [7.256, 2.45, 20.639], [3.107, 7.622, 20.334], [1.87, 6.041, 20.739], [5.863, 7.819, 21.172], [4.162, 4.281, 24.777], [5.597, 0.781, 23.254], [9.41, 0.784, 24.778], [3.44, 2.48, 19.121], [1.758, 9.533, 22.768], [2.799, 0.093, 14.669], [9.413, 4.283, 24.776], [8.349, 4.406, 20.824], [0.599, 7.739, 21.168], [9.728, 2.536, 22.96], [5.791, 9.548, 19.12], [0.926, 10.225, 16.981], [8.264, 9.531, 24.352], [9.734, 9.536, 22.963], [4.48, 2.531, 22.963], [7.067, 9.552, 20.691], [3.842, 4.823, 17.421], [7.007, 6.034, 22.767], [9.732, 6.034, 22.957], [8.572, 2.623, 19.069], [9.806, 4.265, 19.415], [5.336, 6.053, 19.486], [2.01, 2.532, 20.61], [8.262, 2.533, 24.353], [4.482, 9.53, 22.96], [7.008, 9.528, 22.769], [6.972, 4.285, 24.723], [1.722, 7.782, 24.72], [4.488, 0.739, 19.212], [1.758, 6.03, 22.764], [9.888, 7.79, 19.269], [0.48, 6.018, 19.241], [4.482, 6.031, 22.96], [0.346, 0.787, 23.253], [8.312, 7.908, 20.516], [0.702, 0.854, 21.066], [6.444, 4.457, 17.634], [2.039, 9.464, 20.624], [4.734, 4.084, 19.141], [9.414, 7.781, 24.773], [5.974, 2.319, 18.974], [0.349, 7.782, 23.248], [5.6, 7.78, 23.253], [3.013, 6.03, 24.349], [3.012, 2.533, 24.352], [4.162, 7.78, 24.777], [7.004, 6.07, 20.649], [3.013, 9.53, 24.351], [7.006, 2.532, 22.77], [6.969, 0.782, 24.723], [4.623, 7.871, 18.841], [6.171, 7.377, 17.462], [3.234, 7.471, 17.315], [1.071, 4.967, 13.012], [6.784, 0.56, 16.489], [3.118, 4.518, 20.42], [5.192, 0.422, 15.519], [7.564, 3.303, 15.114], [1.985, 7.441, 12.667], [0.59, 9.369, 19.328], [6.237, 2.264, 13.066], [7.372, 6.021, 17.09], [4.053, 0.786, 17.028], [10.357, 3.293, 15.88], [1.016, 6.676, 14.13], [2.534, 5.869, 15.018], [8.278, 6.063, 18.829], [2.262, 5.646, 16.958], [4.736, 9.114, 15.783], [10.132, 7.495, 17.173], [10.036, 0.835, 19.044], [7.487, 2.498, 17.129], [5.829, 0.82, 21.099], [9.931, 9.216, 16.385]]}, "structure_after_r2SCAN": {"cell_angstrom": [10.5, 10.5, 30.0], "elements": "O O O Si O Si Si Si O O O O O O Si O Si Si O O O O O O Si O Si O O Si Si Si O Si O O O Si Si O O O O O O O O Si O O O Si O Si O O O O O O Si O Si O Si O Si O Si O Si O O O O O O O Hf O O O O O O Hf Hf Hf O Hf O Hf O O Hf O O O O O O O O O O Hf O O Hf O O O O Hf O Hf Hf O O O O Hf O Hf O O Hf O O O Hf Hf O O Hf Hf Hf Hf O Hf Hf O O Hf O O O O O Te O O O O Te O Te Te O O Te O O Dy Dy O Te", "tags": "10100011111111100111100011000101010111110011101110101110000000100111000011211211212212221111122212121121122211221111222221211221111121222221222111111111111111111111111", "positions_angstrom": [[5.897, 7.789, 11.556], [4.009, 0.845, 5.818], [9.744, 0.579, 11.25], [4.506, 9.771, 5.933], [3.148, 3.468, 6.285], [2.521, 4.906, 6.882], [3.33, 5.004, 9.852], [8.219, 3.082, 8.93], [5.306, 10.302, 12.374], [9.672, 5.366, 11.151], [8.927, 2.208, 13.093], [10.29, 8.811, 12.382], [1.805, 4.947, 10.388], [1.406, 8.152, 15.174], [5.108, 1.415, 12.169], [4.399, 2.02, 8.178], [7.486, 9.611, 6.124], [5.225, 2.666, 9.376], [0.921, 1.337, 13.204], [3.555, 1.606, 12.619], [7.706, 9.599, 12.077], [7.993, 0.663, 5.983], [10.472, 0.589, 6.367], [8.596, 8.468, 5.71], [6.225, 9.358, 11.454], [6.998, 5.69, 10.471], [9.773, 7.464, 6.266], [3.448, 8.718, 5.222], [9.188, 4.302, 8.395], [2.375, 0.573, 13.166], [3.411, 1.947, 6.88], [8.139, 4.779, 11.215], [0.634, 7.739, 5.376], [10.219, 1.798, 12.206], [2.069, 1.305, 7.539], [2.205, 9.904, 12.002], [9.634, 1.57, 16.604], [9.178, 9.584, 11.463], [0.608, 4.569, 11.438], [6.612, 3.147, 8.632], [2.666, 6.396, 6.174], [0.243, 10.16, 8.763], [9.072, 8.749, 10.07], [4.247, 3.71, 10.122], [0.315, 2.98, 11.278], [9.349, 5.873, 6.193], [6.006, 9.762, 9.894], [1.31, 8.586, 11.771], [1.117, 8.169, 10.191], [8.902, 1.745, 8.261], [5.509, 1.69, 10.624], [9.834, 4.478, 6.907], [4.219, 6.151, 10.559], [7.56, 3.027, 13.5], [8.224, 3.292, 10.527], [1.863, 9.152, 7.062], [10.144, 7.732, 7.843], [6.03, 9.548, 5.351], [9.42, 3.087, 6.101], [0.948, 4.583, 7.056], [9.185, 1.55, 6.661], [3.348, 5.159, 8.239], [5.721, 6.714, 10.355], [7.209, 9.273, 7.687], [2.166, 7.961, 5.947], [8.286, 0.401, 20.433], [10.413, 8.63, 9.168], [7.654, 4.476, 12.728], [1.078, 0.036, 7.423], [4.611, 9.432, 7.53], [5.838, 8.989, 8.485], [5.655, 7.423, 8.874], [0.648, 2.563, 19.021], [8.844, 9.396, 17.938], [1.685, 4.085, 24.609], [3.182, 9.421, 18.595], [0.571, 4.074, 21.034], [4.124, 0.576, 24.659], [2.694, 9.229, 16.39], [5.811, 3.926, 20.888], [1.72, 2.338, 22.652], [3.123, 0.457, 20.671], [1.684, 0.585, 24.605], [6.937, 7.579, 24.61], [1.556, 3.464, 16.386], [5.562, 4.079, 23.136], [0.314, 4.082, 23.133], [8.23, 5.828, 24.233], [9.45, 4.184, 17.125], [7.209, 2.25, 20.524], [3.052, 7.423, 20.211], [1.82, 5.849, 20.624], [5.821, 7.627, 21.052], [4.127, 4.078, 24.66], [5.561, 0.577, 23.137], [9.375, 0.581, 24.661], [3.414, 2.296, 19.047], [1.722, 9.33, 22.651], [2.72, 0.02, 14.621], [9.378, 4.08, 24.659], [8.302, 4.224, 20.69], [0.545, 7.534, 21.046], [9.693, 2.333, 22.843], [5.74, 9.347, 19.011], [0.836, 10.042, 16.891], [8.228, 9.328, 24.235], [9.698, 9.333, 22.846], [4.445, 2.328, 22.846], [7.023, 9.353, 20.58], [3.802, 4.648, 17.308], [6.972, 5.83, 22.65], [9.696, 5.83, 22.84], [8.54, 2.423, 18.97], [9.775, 4.062, 19.304], [5.293, 5.867, 19.378], [1.966, 2.34, 20.499], [8.227, 2.33, 24.236], [4.447, 9.327, 22.843], [6.973, 9.324, 22.652], [6.936, 4.082, 24.606], [1.686, 7.579, 24.603], [4.449, 0.548, 19.129], [1.723, 5.827, 22.647], [9.839, 7.587, 19.156], [0.423, 5.826, 19.117], [4.447, 5.828, 22.843], [0.311, 0.583, 23.136], [8.269, 7.72, 20.4], [0.652, 0.658, 20.94], [6.416, 4.264, 17.543], [1.987, 9.265, 20.505], [4.697, 3.898, 19.027], [9.378, 7.578, 24.656], [5.943, 2.117, 18.856], [0.314, 7.579, 23.131], [5.565, 7.577, 23.136], [2.978, 5.827, 24.232], [2.977, 2.329, 24.234], [4.127, 7.577, 24.66], [6.958, 5.881, 20.534], [2.978, 9.326, 24.234], [6.97, 2.328, 22.653], [6.934, 0.578, 24.606], [4.585, 7.679, 18.723], [6.092, 7.166, 17.317], [3.153, 7.287, 17.222], [1.056, 4.857, 12.95], [6.734, 0.395, 16.336], [3.068, 4.348, 20.28], [5.106, 0.291, 15.44], [7.574, 3.245, 15.071], [1.938, 7.332, 12.597], [0.53, 9.166, 19.217], [6.189, 2.248, 13.047], [7.31, 5.826, 16.973], [4.025, 0.653, 16.962], [10.314, 3.128, 15.785], [1.012, 6.556, 14.075], [2.514, 5.706, 14.934], [8.203, 5.911, 18.694], [2.229, 5.462, 16.851], [4.65, 8.99, 15.701], [10.05, 7.355, 17.03], [9.992, 0.644, 18.958], [7.456, 2.305, 17.042], [5.78, 0.621, 20.979], [9.81, 9.089, 16.307]]}, "notes_on_the_results": {"known_limit": "Where our DFT code holds a lanthanide's 4f shell in the core, it uses pslibrary's PAW files with an added f projector. That projector was set by agreement with VASP, so a repeat in VASP isn't wholly independent. "}, "run_times": ["melt and quench of 2 cells with the learned potential PET-MAD, 64 runs (167 atoms): 2,079 to 9,464 s each on 4 vCPUs (AMD EPYC, Intel Xeon).", "r²SCAN relaxation in our DFT code, 127 runs (167 atoms): 166 to 764 s each on 16 vCPUs (AMD EPYC, Intel Xeon).", "HSE06 single point in our DFT code, 4 runs (167 atoms): 463 to 773 s each on 16 vCPUs (AMD EPYC)."]}